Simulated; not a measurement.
{"fragment": "N", "formula": "N", "covered_by": "Al(CH3)*, 6 in the cell, or 6.6 a nm²", "face": "CoAl(110)", "about": "Part of a network of reactions for the thermal atomic layer deposition of CoAl on itself. The slab was cut from the crystal at rev-vdW-DF2's lattice (a = 2.839 Å), and is 6.2 Å thick, with its lowest 50% of atoms held and Al and Co outermost. It's the face that NiAl and RhAl have lowest in rev-vdW-DF2, and its surface energy is 5% above that of CoAl's own lowest, (210), at the middle of the film's range of chemical potentials. In rev-vdW-DF2's tests of this slab with Cl, CO and an adatom, a finer k-mesh than the energies' moved an energy of adsorption by up to 0.02 eV (0.8%), a wider cell (where the site was the same) by 0.006 eV (0.3%), and more held layers by 0.04 eV (1.9%), where the percentages are of those energies' mean size. The clean slab has no moment in rev-vdW-DF2, but r²SCAN+rVV10 has a magnetic state that is 41 meV an atom lower, which isn't used.", "method": "Plane-wave PAW DFT in our DFT code. rev-vdW-DF2 made the structures and vibrations, from starts that learned potentials proposed, and r²SCAN+rVV10, optB88-vdW and RPBE are single points on those structures. optB88-vdW is close kin to rev-vdW-DF2, so their agreement shows little. RPBE has no dispersion, so it binds large fragments too weakly, to the slab and to each other. A star marks what is adsorbed. Energies are electronic, with no zero-point energy unless they say so. PET-MAD ran with D3 dispersion. The slab is Al32Co32, with its lowest 32 atoms held, in a cell of 0.91 nm² by 25 Å, with a dipole correction. Its k-mesh is 2×2 shifted for structures and 3×3 shifted for energies, which are extrapolated from a Gaussian smearing of 0.2 eV. Each energy had a search for lower electronic states. rev-vdW-DF2's also tested for a magnet, and the other methods have spin only where it found one. In a bond or a structure the slab's atoms are marked (s) and the layer's (l), and z is from the slab's highest atom under the layer alone. Atoms count as bonded within 1.22 times the sum of their covalent radii plus 0.1 Å, and hollows of different stacking aren't told apart. Wavenumbers are with the slab held still, so by the reduced mass the stretch of a bond to one of its atoms is too low, by up to about half where that atom is much the lighter. The layer is held still too, so the stretch of a heavy atom's bond to one of its light atoms can be several times too low. The layer's copies are spectators, and whatever the equation names is added to them. Every structure has that same count, which stay whole on the slab but are arranged anew, and its energy is taken against the layer alone, as its own search arranged it, which needn't be the lowest way. What is added can squeeze the spectators into the rest of a small cell, which can cost more than on a wide face at this coverage. Only a metal atom that is added, bare or in a complex, may bond to spectators, and not if one of its ligands is their like. Any other bond to one counts as another species, and so as another step. Whether such a layer would form, or last at a process's temperature, isn't tested here.", "the_layer_alone_in_rev-vdW-DF2": {"copies_by_their_bonds": {"Al to 2 Al and 2 Co": 6}, "contacts_of_bonding_length_between_copies": {"Al–Al": 4}}, "known_errors": ["Against 9 binding energies of H, O and small molecules on Ru, Rh and Ir, derived from measurements, the mean absolute error was 0.33 eV (29% of the mean size) in rev-vdW-DF2, 0.49 (43%) in r²SCAN+rVV10, 0.33 (29%) in optB88-vdW and 0.29 (25%) in RPBE. In rev-vdW-DF2, all of them were too strong. RPBE's error is mostly that of NH₃ and two alkanes, which it binds too weakly or not at all. In rev-vdW-DF2, 7 differences between them of over 0.2 eV (0.61 on average) were 25% off, and 100% had the right sign. So rev-vdW-DF2 missed our pass mark (0.2 eV and 25%, with differences under 50% off and 85% right in sign). Trends between faces are barely tested. No measured case had a halogen, a precursor or a large ligand, or was on Mo or a compound.", "That check is of clean faces. Among spectators only two values were checked, water's binding among O on Ru and CO's barrier to burning among O on Rh (with 0.44 of a layer, against the measured 0.5), and the mean absolute error was 0.18 eV (20% of the mean size) in rev-vdW-DF2, 0.33 (37%) in r²SCAN+rVV10, 0.18 (21%) in optB88-vdW and 0.27 (30%) in RPBE. These are too few for a pass.", "A lower arrangement may exist. A fragment that is no step's reactant has seldom had such a start.", "Of 161 random states and tops on covered faces, a search twice as long from another seed found one lower by over 0.1 eV for 29 (18%), by 1.12 eV at most, and only a higher one for 25. It found one for 1 of the 2 that had none.", "In 14 random cases with no spin in the narrower cells, VASP's r²SCAN+rVV10 gave the saddles' heights over their two ends within 0.008 eV of this program's on average (1.0% of their mean size), and 0.04 eV at worst."], "search": "The learned potential PET-MAD relaxed 72 starts, and then 32 changes to the lowest. Some were set aside, as it bonded to a spectator (40 starts); a spectator broke up (16 starts). Another learned potential relaxed the lowest again. DFT relaxed 4 of the proposed structures.", "reaction": "NH3(g) → N* + 1.5 H2(g)", "its_energy_eV": {"covered": {"rev-vdW-DF2": 0.93, "r²SCAN+rVV10": 0.98, "optB88-vdW": 0.89, "RPBE": 1.54, "range": "0.65 eV, 60% of their mean size (0.09 eV without RPBE)", "signs": "agree"}, "clean": {"rev-vdW-DF2": 0.05, "r²SCAN+rVV10": 0.02, "optB88-vdW": 0.01, "RPBE": 0.61}}, "rise_from_the_clean_face_eV": {"rev-vdW-DF2": 0.89, "r²SCAN+rVV10": 0.96, "optB88-vdW": 0.87, "RPBE": 0.92, "range": "0.09 eV, 10% of their mean size (0.09 eV without RPBE)", "signs": "agree"}, "in_rev-vdW-DF2": {"bonded": "N to 2 Al and 2 Co", "bonded_on_the_clean_face": "N to 3 Al and 2 Co", "bonds_to_the_slab_Å": {"N1–Co(s)": [1.77, 1.77], "N1–Al(s)": [1.99, 1.99]}, "bader_charge_e": -1.67, "work_function_eV": {"the_layer_alone": 4.23, "with_it": 4.06}, "wavenumbers_cm-1": "341 447 772", "to_the_nearest_spectators_Å": ["N1–Al(l) 3.22", "N1–Al(l) 3.23", "N1–Al(l) 4.18"], "structure_Å": "N1 0.00 0.00 0.40; Al(s) 1.57 -1.11 -0.11; Al(s) -1.57 1.11 -0.12; Co(s) -0.95 -1.40 -0.10; Co(s) 0.95 1.40 -0.10; Al(l) -1.67 -2.34 1.86; Al(l) 1.60 2.39 1.86; Al(l) -3.07 2.47 1.80"}, "run_times": ["a search for a fragment's layers with the learned potential PET-MAD (119 atoms): 3,109 s on 16 vCPUs (AMD EPYC).", "anneals by molecular dynamics, and relaxations with a learned potential, and not DFT (94 atoms): 116 s on one shared H100.", "relaxations with a learned potential, and not DFT, 2 runs (94 to 95 atoms): 1 s each on one shared H100.", "rev-vdW-DF2 relaxation of a slab in our DFT code, 9 runs (94 to 95 atoms): 56 to 568 s each on 16 vCPUs (AMD EPYC, Intel Xeon).", "rev-vdW-DF2 single point on a slab in our DFT code, with a search for lower electronic states, 3 runs (94 to 95 atoms): 27 to 1,017 s each on 16 vCPUs (AMD EPYC, Intel Xeon).", "a search for a fragment's poses with the learned potential PET-MAD (65 atoms): 56 s on 16 vCPUs (AMD EPYC).", "a search for a fragment's poses among spectators with the learned potential PET-MAD (95 atoms): 644 s on 16 vCPUs (Intel Xeon).", "r²SCAN+rVV10 single point on a slab in our DFT code, with a search for lower electronic states, 2 runs (94 to 95 atoms): 108 to 122 s each on 16 vCPUs (AMD EPYC).", "optB88-vdW single point on a slab in our DFT code, with a search for lower electronic states, 2 runs (94 to 95 atoms): 39 to 51 s each on 16 vCPUs (AMD EPYC).", "RPBE single point on a slab in our DFT code, with a search for lower electronic states, 2 runs (94 to 95 atoms): 22 to 34 s each on 16 vCPUs (AMD EPYC).", "rev-vdW-DF2 force constants of an adsorbate by finite differences in our DFT code (95 atoms): 74 s on 16 vCPUs (AMD EPYC)."]}